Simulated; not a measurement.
{"formula": "HfCo4Si2", "space_group": "P4_2/mnm", "property": "orbital make-up of the electronic states", "method": {"name": "r²SCAN, with Löwdin's projections of the states", "program": "our DFT code", "known_error": "In our tests on 61 crystals, our DFT code and VASP agreed within 0.05 eV on a centre and 1 point on a share nine times in ten, but another choice of orbitals often changes a share by 10 to 60% of itself, and typically moves a centre by 0.1 eV, or by 0.3 for an early metal's d and 0.7 for a metal's p."}, "notes": ["Our DFT code projects the states on free atoms' orbitals, made orthogonal by Löwdin's method, and our own script averages over energy, so counts and shares are approximate.", "A shell's centre is the mean energy of the middle 80% of its filled states, over all its element's atoms, and its marks are the means around their 10% and 90% points. Its count includes its share of the bonds, so a formally empty shell has one too.", "Energies are from the Fermi level, and states are counted down to −12 eV, or −17 for Hf 5d and Si 3p. A shell may have gaps between its marks, so its centre is a mean and needn't be a level. Weight in a distant band can pull a mark far out, and the centre too.", "Densities of states are of both spins, and are converged to about 5%, except beside narrow peaks and in dips. Those at the Fermi level are averaged over about 0.1 eV, so beside a steep edge they take in its tail.", "The rest of the states lies in shells that aren't named, such as most elements' outer s, or in no orbital, as between the atoms. Most metals' empty p shells aren't projected on, so their neighbours' counts and shares take in part of that weight.", "These states are calculated without spin–orbit coupling, which would split Hf 5d.", "The remaining notes are on the crystal's structure and ground state.", "r²SCAN puts the magnetic metals Cr, Fe and Co too low in energy beside many of their compounds, so one that has been made can seem unstable, most of all where that element is among its competing phases.", "r²SCAN can give a metal moments that are too large, or that the real one lacks, and can choose the wrong order."], "structure": {"cell": {"a": 6.831, "c": 3.733}, "sites": [["Hf", "2a", 0, 0, 0], ["Co", "8i", 0.1524, 0.5921, 0], ["Si", "4f", 0.2846, 0.2846, 0]], "relaxed_in": "r²SCAN", "starting_structure": "a calculated one from the Alexandria database"}, "values": {"filled_shells": {"Hf 5d": {"electrons_per_atom": 3.3, "centre_eV": -2.99, "lower_mark_eV": -7.7, "upper_mark_eV": -0.6}, "Co 3d": {"electrons_per_atom": 7.8, "centre_eV": -2.59, "lower_mark_eV": -4.7, "upper_mark_eV": -0.8}, "Si 3p": {"electrons_per_atom": 3.2, "centre_eV": -4.26, "lower_mark_eV": -6.5, "upper_mark_eV": -1.3}}, "states_at_the_fermi_level_per_eV_per_atom": 0.71, "mean_states_per_eV_per_atom_in_ranges_from_the_fermi_level": {"−1.5 to 0 eV": 0.89, "−0.3 to 0 eV": 0.61, "0 to 0.3 eV": 0.86, "0 to 1.5 eV": 0.73}, "shares_at_the_fermi_level_percent": {"Co 3d": 73, "Hf 5d": 13, "Si 3p": 9, "the rest": 5}, "states_at_the_fermi_level_per_eV_per_atom_of_its_element": {"Hf 5d": 0.65, "Co 3d": 0.9, "Si 3p": 0.21}}, "ground_state": {"method": "r²SCAN", "program": "our DFT code", "energy_above_hull_meV_per_atom": 79, "magnetic_order": "ferromagnetic"}, "notes_on_the_results": {"notes": ["Within 1.5 eV of the Fermi level the density of states, per eV and atom and averaged over about 0.1 eV, is highest (1.36) at −1.20 eV. Within 1.5 eV of the Fermi level it is lowest (0.46) at the upper end of that range."]}, "run_times": {"this_property": ["Our DFT code, r²SCAN single point with density of states (14 atoms, 250 k-points, 1,800-point k-mesh for the density of states, spin-polarised): 78 s on 16 vCPUs (Intel Xeon)."]}}